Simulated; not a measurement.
{"formula": "U(BH4)4", "space_group": "Cmcm", "property": "surface energy and band edges", "of": {"face": "(1 0 0)", "termination": "2 H, with H at 0.43 Å, B at 0.52 Å, H (out of 3 H) at 1.69 Å and 2 H at 1.78 Å beneath it as cut"}, "method": {"name": "r²SCAN+rVV10 on a slab", "program": "dft", "known_error": "Magnets with a gap are untested, and on ten faces of other crystals ionisation energies were on average 0.8 eV too low in r²SCAN and 0.4 eV off in HSE06, and up to 1.7 and 1.1 too low."}, "notes": ["The slab was started in the crystal's magnetic order, and no other was tried at the face.", "Its f electrons can settle in other orbitals than the crystal's, which isn't checked directly. In our tests that moved a metal's surface energy by about 0.1 J/m², and made an oxide's far too high.", "The band edges are the crystal's own, and leave out the face's states in the gap.", "Layers, chains or molecules can stay where they began, with forces under the limit, so the outer atoms' moves are unsure.", "The moments are sizes, for each element's outermost atoms, however deep those lie. Each is within a sphere whose radius is about 0.4 of its atom's shortest bond, so a change in that bond at the face changes the value by that alone.", "The cut isn't flat, but goes round some atoms.", "The cut breaks 8.9 U–H (2.40 Å) bonds per nm², for the two new faces together.", "The slab's atoms weren't shaken in DFT, so any distortion that orders the orbitals at the face may have been missed. In our tests with a U on six faces whose ions have a choice of orbitals, shaking lowered two surface energies, by 12 and 23%.", "The slab is bare and stoichiometric. A learned potential (PET-OMat) chose its cut, and r²SCAN+rVV10 relaxed it from the crystal's own positions, with its middle held. A reconstruction may have been missed.", "The remaining notes are on the crystal's structure and ground state.", "A real form can lie above another if it is made at high pressure or temperature. DFT can also misrank two forms, as r²SCAN puts rutile above anatase, and hcp Co above bcc.", "A partly filled 5f shell has several states in r²SCAN, and a calculation can end in one that is up to 0.1 eV per atom above the lowest, with another gap and another ranking of the magnetic orders.", "The ground state's moments on uranium are the spins alone, without the orbital moments that spin–orbit coupling brings. The real moments on uranium, and their order, may be quite different, or they may vanish.", "r²SCAN puts the filled 5f levels of uranium too high and the empty ones too low, so the real gap may be much wider than r²SCAN's.", "r²SCAN+rVV10 can choose the wrong magnetic order, or give one to a crystal that really has none."], "caution": "Some of these results are doubtful; see the notes after them.", "values": {"surface_energy_J_per_m2": null, "ionisation_energy_eV": 7.64, "electron_affinity_eV": 6.64, "gap_at_face_eV": 0.57, "filled_surface_states_above_valence_top_eV": 0.43, "tensile_surface_stress_averaged_over_directions_N_per_m": -0.1, "outer_atoms_move_out_from_slab_middle_A": {"H": 0.12}, "moment_within_spheres_of_topmost_atoms_μB": {"U": 1.58}, "their_moment_within_spheres_in_the_crystal_μB": {"U": 1.67}}, "structure": {"cell": {"a": 7.883, "b": 7.794, "c": 11.596}, "sites": [["U", "4c", 0, 0.1954, 0.25], ["B", "8f", 0, 0.2648, 0.0392], ["B", "8g", 0.2135, 0.9046, 0.25], ["H", "8f", 0, 0.3014, 0.5606], ["H", "8f", 0, 0.3913, 0.104], ["H", "8g", 0.1375, 0.4531, 0.25], ["H", "8g", 0.2024, 0.7474, 0.25], ["H", "16h", 0.1266, 0.182, 0.0707], ["H", "16h", 0.1475, 0.0405, 0.662]], "relaxed_in": "r²SCAN+rVV10", "starting_structure": "a calculated one from the Materials Project", "slab": {"atoms": 252, "thickness_A": 23.6, "surface_cell": {"a": 7.79, "b": 11.6, "gamma": 90.0}}}, "ground_state": {"method": "r²SCAN+rVV10", "program": "dft", "energy_above_hull_meV_per_atom": 7, "magnetic_order": "ferromagnetic", "kind_of_order_is_decided_in_this_method": false}, "notes_on_the_results": {"notes": ["Those differ slightly, which adds to the error of any difference between the runs, and can by itself fail a check.", "Relaxed in a learned potential, the crystal would itself distort in this face's cell. That may have lowered the surface energy by up to 0.06 J/m², so it isn't given as a value. The slab's free planes may have distorted too, so its other values are less sure.", "Relaxing moves H atoms by up to 3.7 Å, so the values are of a face that has rearranged, and may no longer end as it was cut.", "The final run leaves forces of up to 0.32 eV/Å, so the slab isn't fully relaxed.", "The final run lies 0.04 J/m² above the end of the relaxation, so it may be in another state of its spins or orbitals, in which the atoms weren't relaxed.", "A calculation of the band edges in HSE06 failed.", "The values leave out spin–orbit coupling, which takes the crystal's gap from 1.00 to 0.90 eV, and can move both band edges.", "Another cut of this face, which the learned potential puts about as low or lower, wasn't calculated to the end or failed a check.", "The remaining notes are on the crystal's structure and ground state.", "The crystal lies 7 meV per atom above another structure of this formula, one from the Materials Project in space group P4_32_12.", "The magnetic order is undecided, since the lowest states are too close to rank with confidence."]}, "run_times": {"this_property": ["The learned potential PET-OMat, first guess at the structure, which DFT may not use (42 atoms): 21 s on 4 vCPUs (AMD EPYC).", "The learned potential PET-OMat, screening and relaxations of candidate slabs, 8 runs: from 8 s (at most 96 atoms) to 18 min (at most 200 atoms, 10 faces) on 16 vCPUs, summing to 53 min.", "r²SCAN+rVV10 single point, 2 runs (spin-polarised, cell with vacuum): 11 min (168 atoms, 35 k-points) and 51 min (252 atoms, 12 k-points) on 16 vCPUs (AMD EPYC).", "r²SCAN+rVV10 single point, 7 runs (spin-polarised): from 17 s (42 atoms, 108 k-points) to 3.2 min (252 atoms, 12 k-points, cell with vacuum) on 16 vCPUs (AMD EPYC), summing to 11 min.", "r²SCAN+rVV10 relaxation in a fixed cell, 3 runs (6 k-points, spin-polarised, cell with vacuum): from 6.5 min (168 atoms, 25 steps) to 12 min (168 atoms, 32 steps) on 16 vCPUs (AMD EPYC), summing to 26 min.", "r²SCAN+rVV10 single point with band energies, 3 runs (spin-polarised): from 9 s (42 atoms, 18 k-points, bands at 1 k-point) to 4.3 min (252 atoms, 12 k-points, bands at 14 k-points, cell with vacuum) on 16 vCPUs (AMD EPYC), summing to 4.6 min.", "HSE06 single point with band energies, 2 runs (42 atoms, 18 k-points, bands at 3 k-points, spin-polarised): 2.7 to 2.9 min each on 16 vCPUs (AMD EPYC).", "PBEsol+U single point, 2 runs (42 atoms, 8 k-points, spin-polarised): 11 to 12 s each on 4 vCPUs (AMD EPYC).", "PBEsol+U search for the lowest filling of the orbitals (42 atoms, 8 k-points, spin-polarised, light settings): 33 s on 4 vCPUs (AMD EPYC).", "HSE06 single point, with its SCF unconverged, 2 runs (168 atoms, 6 k-points, spin-polarised, cell with vacuum): 11 to 15 min each on 32 vCPUs (AMD EPYC).", "r²SCAN+rVV10 relaxation in a fixed cell, 2 runs (168 atoms, spin-polarised, cell with vacuum): 25 min (6 k-points, 8 steps) and 25 min (20 k-points, 4 steps) on 16 vCPUs (AMD EPYC).", "Together these used 70 vCPU-hours.", "These runs were for 4 cuts of its faces together."]}}